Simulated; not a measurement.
{"formula": "AgGeIrO6", "space_group": "C2/c", "property": "Bader charges", "method": {"name": "r²SCAN, with Bader's analysis of the density", "program": "our DFT code", "known_error": "In our tests on over 100 crystals, our DFT code's and VASP's mean charges of an element differed by 0.01 e in the median, and by about 0.3 e at most, in perchlorates, where our DFT code's match a calculation with all the electrons."}, "notes": ["A Bader charge is not an oxidation state: in a salt it's usually smaller, and in an alloy it also counts how the atoms share the space.", "Our own script averages the atoms' charges, and gives any maximum of the density on a bond between two like atoms of a non-metal or metalloid to those atoms.", "Electrons between the atoms, as in an electride, count as an atom's unless the density has a maximum there.", "The values leave out spin–orbit coupling.", "The remaining notes are on the crystal's structure and ground state.", "Without a U, r²SCAN can turn an insulating oxide or halide with moments into a metal.", "The magnetic orders were compared without spin–orbit coupling, which is strong on Ir, and can change which is lowest.", "r²SCAN can give a metal moments that are too large, or that the real one lacks, and can choose the wrong order."], "structure": {"cell": {"a": 5.021, "b": 8.823, "c": 9.35, "beta": 92.13}, "sites": [["Ag", "4a", 0, 0, 0], ["Ge", "4e", 0, 0.3173, 0.25], ["Ir", "4e", 0, 0.6509, 0.25], ["O", "8f", 0.1387, 0.4832, 0.3615], ["O", "8f", 0.1899, 0.1709, 0.3639], ["O", "8f", 0.1967, 0.2014, 0.8591]], "relaxed_in": "r²SCAN", "starting_structure": "a calculated one from the Alexandria database"}, "values": {"mean_charges_e": {"Ag": 1.15, "Ge": 2.51, "Ir": 2.26, "O": -0.99}, "mean_basin_volumes_Å3": {"Ag": 14.9, "Ge": 6.2, "Ir": 10.7, "O": 12.0}}, "ground_state": {"method": "r²SCAN", "program": "our DFT code", "energy_above_hull_meV_per_atom": 90, "magnetic_order": "antiferromagnetic"}, "notes_on_the_results": {"notes": ["The remaining notes are on the crystal's structure and ground state.", "The crystal's relaxation began in space group P-31c with 18 atoms in the primitive cell, and didn't keep that symmetry.", "Spin–orbit coupling takes the ground state's density of states at the Fermi level from 0.11 to 0.15 per eV per atom."]}, "run_times": {"this_property": ["Our DFT code, r²SCAN single point with Bader charges (36 atoms, 300 k-points, spin-polarised): 1.9 min on 16 vCPUs (AMD EPYC)."]}}